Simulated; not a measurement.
{"film": "amorphous In–Ga–Zn oxide (In:Ga:Zn = 3:2:1)", "defect": "one H in an oxygen vacancy", "series": "Single H atoms in oxygen vacancies in amorphous In–Ga–Zn oxide (In:Ga:Zn = 3:2:1), from site to site", "method": "Plane-wave PAW DFT in our DFT code, at the one k-point (¼, ¼, ¼) and at the film's own fixed lattice. r²SCAN found the structures, with the middle of a smooth cutoff at 330 eV in the searches and then at 540 eV. HSE06, DD-PBE0 and HISS are single points at those structures, at 510 eV. DD-PBE0 has 1/ε∞ = 0.267 of exact exchange, by the film's calculated ε∞, and HISS is a double range-separated hybrid. An even number of electrons was relaxed without spin, and then tested for a lower magnetic state in r²SCAN, but in the hybrids only at saddles with a narrow gap. \"HSE06, relaxed\" is no single point, but has each structure converged again in HSE06. At each charge DFT relaxed starting structures about the site, and for a full shell that stayed there a learned potential proposed more. The lowest form at the site was taken, which needn't be the lowest in the cell. Where hops were searched, it then settled, step by step, into any lower minimum that it reaches with its electrons kept, either over less than 0.2 eV or, if that minimum is no hop away, by a way no higher than its lowest hop. Values are for the settled form unless they say otherwise. Only forms with the H on metal were searched, and a hydroxyl beside trapped electrons may lie lower. Further electrons count as the defect's if a metal within 4.2 Å of the H has a good share of them, so their trap may be a new bond beside it. Some starts at −1 moved metals or an O by 1 to 3 Å to make room for one, and how fast such a form arises is unknown. The learned potential followed up only the first round of those starts, and only where that gave a new or lower form. A formation energy has the Fermi level at the conduction edge, counts O from ½O₂ and H from ½H₂ at rest, and has Kumagai and Oba's correction for a charge's images. A level (q/q′) is the Fermi level at which those charges tie. Levels are counted from the same method's conduction edge in the perfect cell, with its atoms at rest, so a negative one is in the gap and a positive one in the band. That edge is at Γ, from a 2×2×2 mesh. Electrons that spread over more than a quarter of the atoms are the band's, and give no value. Atoms' shares and charges, lengths and harmonic wavenumbers are r²SCAN's. A free energy adds the ideal gas and three modes for each atom that comes or goes, and no other change in the film's vibrations or edges. To see whether the glass itself had relaxed, each full shell's form was undone, with any missing O put back in the best of up to 25 holes. A form one hop away wasn't, and may include such a gain. It's the end of one of the lowest few hops, and others may end lower. In, Ga and Zn count as bonded to O within 2.65, 2.35 and 2.5 Å, and to H within 2.45, 2.2 and 2.25. A bond to O is broken or made if it passes that by 0.15 Å on both sides. Coordinates are in Å from the O, the vacant site, the H or the middle of two H.", "film's_making": "The film is modelled by 8 cubic, periodic and stoichiometric cells of 174 atoms, with no surface and no hydrogen of their own. A learned potential cooled each from a melt, at 10 K/ps from 1,900 to 700 K, at no pressure. r²SCAN relaxed the cells to zero pressure, though a cube keeps a shear stress of about 1 GPa, and aged them: it put a vacancy (neutral, and +2) or a proton at each O, or a hydride beside each metal atom, relaxed, undid that and relaxed again, and kept any form that was over 0.04 eV lower with no O–O or metal–metal bond. A wider search can still find lower ones. A sputtered or ALD film isn't made so, and its structure may differ.", "known_errors": "At 34 sites r²SCAN's search was repeated with twice the effort and another seed. Of their 60 forms, 49 kept their energy within 0.05 eV. Seven came out lower, by up to 0.4 eV (about 30% of r²SCAN's gap), and four higher, by up to 0.75. Forms in five compositions were relaxed again in cells eight times as large, in r²SCAN at the lower cutoff and with no new search. Some bare vacancies then gave their electrons to the band, and fell by 0.4 to 1.5 eV (30% of r²SCAN's gap or more), so the small cell can hold forms that a film wouldn't. They were all three neutral ones whose filled level lay within 0.3 eV of the conduction edge, three of 13 from there to 0.7, and seven of nine at +1 within 0.6, but none of 13 deeper forms. With electrons kept at the defect, 39 levels moved by 0.05 eV (root mean square; 4% of that gap), and 81 formation energies by 0.06, but 20 others, in which more than five atoms move over 0.5 Å, by 0.18 (15%). At the same structures, 16 r²SCAN levels differed in VASP by 0.04 eV, and 40 formation energies by 0.07 (root mean squares; 3 and 5% of the gap). From each method's conduction edge, 29 levels lay on average 0.57 eV higher in r²SCAN than in the RPA with G₀W₀'s edge, and 0.40 higher in HSE06 (19 and 14% of G₀W₀'s gap). DD-PBE0's and HISS's differed from the RPA's by 2 and 5% of it (root mean squares), though their gaps are 17% wider. Those tests were made before starts that rearrange the film were added at −1. With about twice the starts, that form's energy then stayed within 0.05 eV at 11 of 16 sites, fell at two, by up to 0.7 eV (about half of r²SCAN's gap), and rose at three, by up to 0.5. In cells eight times as large, 20 forms with two electrons trapped beside one H were relaxed again too. Five of the nine whose filled level lay over r²SCAN's conduction edge or within 0.3 eV of it gave them to the band, but none of 11 deeper ones. With their electrons kept, their levels moved by 0.05 eV (root mean square; 3% of r²SCAN's gap). ", "lab_check": "We found no measured thermodynamic level or formation energy of this defect in an amorphous film, so those and their trends with composition are unchecked. In crystalline ZnO, r²SCAN makes H on an O site a shallow donor, as is observed. Five of hydrogen's harmonic wavenumbers in crystalline ZnO and In₂O₃ were 5.3% from measured ones in r²SCAN (root mean square, with the stretches' anharmonicity taken out), which just misses our bar of 5%. This defect's two were 8% low and 5% high. HSE06's gap of amorphous InGaZnO₄ is 21% under measured ones, and DD-PBE0's and HISS's are 8 to 9% over.", "cell": {"atoms": "In36 Ga24 Zn12 O102", "side_Å": 13.08, "film's_density_g/cm³": 6.15}, "site": "cell 2, site 82 (In2Zn), an O that was chosen at random, apart from its cell's others", "that_O_in_the_perfect_film": {"its_metals_(and_how_many_O_each_has)": "Zn at 2.01 Å (5 O), In at 2.04 Å (5 O), In at 2.10 Å (5 O)", "Bader_charge_e": -1.25, "electron's_potential_energy_over_the_mean_at_O_eV": 0.44, "atoms_within_3.5_Å_xyz": "O 0.00 0.00 0.00; Zn 0.12 2.00 0.19; In -0.64 -0.95 -1.69; In -0.75 -1.31 1.47; Ga 2.49 -0.29 -1.18; O -0.66 -2.69 -0.27; O 2.40 1.34 -0.48; O 1.21 -0.40 -2.57; O -1.02 0.30 2.75; O -1.76 2.37 0.64; O 2.74 -1.89 -0.32; O -2.54 -0.14 -2.23; Ga -2.22 1.55 2.19"}, "cell's_gap_eV": {"r²SCAN": 1.1, "HSE06": 2.18, "DD-PBE0": 3.04, "HISS": 3.07, "HSE06, relaxed": 2.29}, "calculated_static_permittivity_in_the_correction": 14.0, "charges": [{"charge": "+1", "starting_structures": "28", "hydrogen_is": "H on metal", "hydrogen": [{"nearest_O_Å": 2.433, "its_metals": "In at 1.77 Å (4 O), Zn at 1.93 Å (4 O)", "Bader_charge_e": -0.37}], "from_the_chosen_site_Å": 0.82, "film's_change": {"furthest_move": "In by 1.24 Å", "move_over_0.5_Å": "3 In and 1 O", "bonds_broken": "3 In–O and 1 Zn–O", "bonds_made": "5 In–O, 1 Ga–O and 1 Zn–O"}, "atoms_within_3.5_Å_xyz": "H 0.00 0.00 0.00; In -0.24 -1.26 -1.22; Zn 0.59 1.74 0.58; O -1.30 1.80 1.00; O 2.67 0.78 -0.02; O 1.68 -0.95 -2.11; O 0.00 -2.86 0.19; O -2.29 -0.51 -1.84; O -0.52 -0.45 2.91; O 0.84 2.81 -1.08; In -0.62 -2.31 2.05; Ga -1.73 0.90 2.53; Ga 3.05 -0.81 -0.79", "H's_wavenumbers_cm⁻¹": [1668, 593, 537], "formation_energy_eV": {"r²SCAN": 2.37, "HSE06": 2.44, "DD-PBE0": 2.84, "HISS": 3.14, "HSE06, relaxed": 2.49}, "of_which_the_images'_correction_in_r²SCAN_eV": 0.14, "a_lower_form_one_hop_away": {"hop": "from H on metal to a hydroxyl", "barrier_in_r²SCAN_eV": 0.49, "formation_energy_eV": {"r²SCAN": 2.11, "HSE06": 2.1, "DD-PBE0": 2.51, "HISS": 2.96, "HSE06, relaxed": 2.14}}, "to_add_for_a_free_energy_eV": {"for its O, against 0.2 bar of O₂": {"100 °C": -0.38}, "for its H, against 0.05 bar of H₂": {"100 °C": 0.28}, "note": "Those two gases can't be in equilibrium together. In H₂, water sets a far lower potential for O, which wasn't calculated."}}, {"charge": "0", "starting_structures": "5, of which 4 gave electrons to the conduction band", "hydrogen_is": "H on metal", "hydrogen": [{"nearest_O_Å": 2.287, "its_metals": "In at 1.73 Å (3 O)", "Bader_charge_e": -0.28}], "trapped_electrons": {"of_the_highest_filled_level": "In with 3 O has 25% (and gains 0.68 e), In with 4 O has 13% (and gains 0.25 e)", "closest_of_those_metals": "In–In at 3.23 Å, against 3.18 in the perfect film"}, "from_the_chosen_site_Å": 1.45, "film's_change": {"furthest_move": "In by 1.89 Å", "move_over_0.5_Å": "1 In and 1 Zn", "bonds_broken": "4 In–O", "bonds_made": "2 In–O and 2 Zn–O"}, "trapped_electrons'_Kohn–Sham_level_eV": {"r²SCAN": -0.02, "HSE06": -0.54, "DD-PBE0": -1.33, "HISS": -1.1, "HSE06, relaxed": -0.68}, "formation_energy_eV": {"r²SCAN": 4.01, "HSE06": 3.83, "DD-PBE0": 3.84, "HISS": 4.05, "HSE06, relaxed": 3.82}}, {"charge": "−1", "starting_structures": "72, of which 44 gave electrons to the conduction band, 13 were passed over, as undoing such a form left the glass itself lower, 3 trapped their charge elsewhere in the film and 2 went to another place or bonding", "hydrogen_is": "H on metal", "hydrogen": [{"nearest_O_Å": 2.532, "its_metals": "In at 1.77 Å (4 O), Zn at 1.99 Å (4 O)", "Bader_charge_e": -0.39}], "trapped_electrons": {"of_the_highest_filled_level": "In with 4 O has 25% (and gains 0.74 e), In with 6 O has 11% (and gains 0.31 e)", "closest_of_those_metals": "In–In at 2.86 Å, against 3.42 in the perfect film"}, "from_the_chosen_site_Å": 0.75, "film's_change": {"furthest_move": "O by 0.68 Å", "move_over_0.5_Å": "2 O and 1 In", "bonds_broken": "1 In–O", "bonds_made": "2 In–O and 1 Zn–O"}, "atoms_within_3.5_Å_xyz": "H 0.00 0.00 0.00; In -0.36 -1.26 -1.19; Zn 0.60 1.80 0.61; O -1.26 1.91 1.08; O 1.61 -0.86 -2.07; O 2.63 0.88 0.01; O -2.34 -0.51 -1.79; O -0.53 -0.38 2.96; In -0.19 -2.25 2.03; Ga 2.97 -0.73 -0.76; O 0.84 2.93 -1.02; Ga -1.69 0.99 2.59; O -0.63 -3.21 -0.37", "H's_wavenumbers_cm⁻¹": [1606, 634, 492], "trapped_electrons'_Kohn–Sham_level_eV": {"r²SCAN": -0.09, "HSE06": -0.62, "DD-PBE0": -1.39, "HISS": -1.09, "HSE06, relaxed": -0.74}, "formation_energy_eV": {"r²SCAN": 4.02, "HSE06": 3.74, "DD-PBE0": 3.41, "HISS": 3.82, "HSE06, relaxed": 3.71}, "of_which_the_images'_correction_in_r²SCAN_eV": 0.04, "to_add_for_a_free_energy_eV": {"for its O, against 0.2 bar of O₂": {"100 °C": -0.38}, "for its H, against 0.05 bar of H₂": {"100 °C": 0.28}, "note": "Those two gases can't be in equilibrium together. In H₂, water sets a far lower potential for O, which wasn't calculated."}}], "level_(+1/−1)_from_the_conduction_edge_eV": {"r²SCAN": 0.82, "HSE06": 0.65, "DD-PBE0": 0.29, "HISS": 0.34, "HSE06, relaxed": 0.61}, "that_level_with_the_lower_forms_one_hop_away_eV": {"r²SCAN": 0.95, "HSE06": 0.82, "DD-PBE0": 0.45, "HISS": 0.43, "HSE06, relaxed": 0.78}, "stable_charge_at_the_conduction_edge,_before_any_hop": {"r²SCAN": "+1", "HSE06": "+1", "DD-PBE0": "+1", "HISS": "+1", "HSE06, relaxed": "+1"}, "those_methods_agree_on_it": true, "formation_energy_of_this_site's_vacancy_with_no_H,_before_any_settling_elsewhere,_by_charge_eV": {"+2": {"r²SCAN": 2.37, "HSE06": 2.5, "DD-PBE0": 3.25, "HISS": 3.44, "HSE06, relaxed": 2.57}, "0": {"r²SCAN": 2.8, "HSE06": 2.6, "DD-PBE0": 2.64, "HISS": 2.99, "HSE06, relaxed": 2.59}}, "energy_of_filling_it_from_H₂,_for_each_H,_with_electrons_at_the_conduction_edge_eV": {"from charge 0 to +1": {"r²SCAN": -0.43, "HSE06": -0.16, "DD-PBE0": 0.2, "HISS": 0.15, "HSE06, relaxed": -0.1}, "from charge +2 to +1": {"r²SCAN": 0.0, "HSE06": -0.06, "DD-PBE0": -0.42, "HISS": -0.31, "HSE06, relaxed": -0.08}}, "notes": ["At charge +1, the film doesn't go back once the defect is undone, but in r²SCAN stays 0.06 eV over where it began.", "At charge 0, in r²SCAN and HSE06, the highest filled level lies over the conduction edge or within 0.6 eV of it, so in a larger cell the band may take its electrons.", "At charge 0, the program warns of unconfirmed_state in HSE06, DD-PBE0 and HISS.", "At charge −1, in r²SCAN, the highest filled level lies over the conduction edge or within 0.3 eV of it, so in a larger cell the band may take its electrons."], "note_on_the_runs": "A run of rough relaxations has up to four, with the time of all and the steps of the longest.", "run_times": ["rough r²SCAN relaxations of a search, in our DFT code, 13 runs (174 atoms): 59 to 486 s each on 8 vCPUs (AMD EPYC).", "relaxations with a learned potential, and not DFT, 2 runs (174 atoms): 7 to 8 s each on one shared H100.", "rough r²SCAN relaxations of a search, in our DFT code, 44 runs (174 atoms): 140 to 2,012 s each on 4 vCPUs (AMD EPYC, Intel Xeon).", "r²SCAN relaxation and single point, in our DFT code, 5 runs (174 atoms): 163 to 480 s each on 8 vCPUs (AMD EPYC, Intel Xeon).", "single points in HSE06, DD-PBE0, HISS, with the search for lower states, in our DFT code, 3 runs (174 atoms): 43 to 194 s each on one H100.", "HSE06 relaxation and single point, in our DFT code, 3 runs (174 atoms): 27 to 81 s each on one H100.", "r²SCAN force constants by finite differences, in our DFT code, 3 runs (174 atoms): 191 to 496 s each on 8 vCPUs (AMD EPYC, Intel Xeon).", "the molecule O₂ in each method, in our DFT code (2 atoms): 291 s on 8 vCPUs (AMD EPYC).", "the molecule H₂ in each method, in our DFT code (2 atoms): 179 s on 8 vCPUs (AMD EPYC).", "single points in HSE06, DD-PBE0, HISS, with the search for lower states, in our DFT code (174 atoms): 42 s on one H200.", "HSE06 relaxation and single point, in our DFT code (174 atoms): 20 s on one H200.", "single points in r²SCAN, HSE06, DD-PBE0, HISS, with the search for lower states, in our DFT code (174 atoms): 122 s on one H200.", "single points in HSE06, with the search for lower states, in our DFT code (174 atoms): 36 s on one H200."]}